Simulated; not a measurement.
{"what": "The least recoil energy that knocks AlF off a surface, as in sputtering and in the ion step of plasma atomic layer etching", "surface": "bare Al(110), then modified (added F: 12 in the cell, or 13.3 per nm²)", "kick": "It's given to the group AlF, led by its Al, with ligands that it shared with its neighbours, along the outward normal. All its atoms get the same velocity, whereas a real collision usually hits one. Of a recoil of the Al alone, only 59% would be the motion of the group as a whole, so its threshold could be quite different.", "series": "Other records change the material, its ending, the modifier, its coverage, the kicked atoms or the angle.", "method": "Born–Oppenheimer molecular dynamics in plane-wave PAW DFT, with r²SCAN in VASP, a cutoff of 400 eV and no dipole correction. It has a shifted 2×2 mesh, Gaussian smearing of 0.2 eV, whose free energy it follows, and the PAW files Al and F.", "search": "The kicked atoms are given one common velocity, and the rest start still, at 0 K. Velocity Verlet moves them on VASP's forces, with no thermostat and a time step that keeps each move under about 0.1 Å. As bonds stretch, the electrons are solved again from spin-polarised starts, and a lower state is taken. A trial near the threshold then goes back to about where that state became the lower. The energy that it still gains is added to the outward motion of the kicked atoms and their ligands. A trial ends once the leading atom has turned back, or has come clear, with whatever it carries, by 2.5 Å more than the covalent radii's sum and at least 4 Å, or by 0.8 Å less once it's over the whole slab and pulled by under 0.2 eV/Å. One that does neither in 1.6 ps or 700 steps, or that nears the slab's next image, counts as not leaving. One that is clear counts as leaving if it has energy to spare. That is its kinetic energy along the normal, less the binding that remains and the numerical drift of the total energy, of which a hot molecule, or one with atoms that weren't kicked, is charged only its rise's share. The binding comes from the slab and the fragment calculated apart, each neutral and as it stands. Kicks are tried until one that takes it off and one that doesn't lie within 6%. That assumes that a stronger kick never does less, which can fail where the atom runs into others or can take them with it. Where that seemed likely, a weaker kick was tried too.", "limits": "This is one site and one direction, and counts only the first flight. What leaves is taken to be neutral, and the electrons stay in their lowest state that was found. Their total spin is free to change, which a real flight may be too quick for, and would then cost more. There are no vibrations, which would spread the threshold, and no spin–orbit coupling, which would lower it for a heavy open-shell atom. It isn't the ion energy at which sputtering begins, since an ion passes on only part of its energy, and that has to be turned outwards.", "check_against_measurements": "Three thresholds in r²SCAN were checked against electron-beam damage. A threshold's largest part is the energy to free an atom, which was checked by 24 elements' cohesive energies, without zero-point or spin–orbit terms. In r²SCAN those are a mean of 0.36 eV (6%) off, and the differences between elements 0.51 eV (25%), of which 94% have the right sign. The three thresholds meet the marks that were set beforehand, but those differences miss theirs, of 20%, so a comparison between elemental solids is rough. Al's own cohesive energy is 3.61 eV, 6.5% over the measured one (Kittel, 2005). Its bonds to other elements weren't checked.", "slab": "Al₆₄F₁₂, over 90 Å². The slab was cut from the bulk crystal, with 8 atomic layers. The lowest 3 are held at the bulk's places. The modified layer is the lowest, in r²SCAN+rVV10 in our DFT code, of those that learned potentials proposed after 15,099 trial structures. A plasma leaves a layer that is less ordered, and often thicker. Its lattice is r²SCAN+rVV10's, from our DFT code. Its free atoms were relaxed in r²SCAN in VASP, to a largest force of 0.03 eV/Å.", "threshold_in_r²SCAN": {"eV": 12.0, "between_eV": [11.69, 12.36], "found": "as the middle of those two kicks, to within 2.8%", "the_Al_leaves_just_above_it_as": "AlF", "ratio_to_the_frozen_removal_energy": 1.48}, "the_kicked_atoms": {"about": "In r²SCAN, before the kick. Bonds are judged by distance, up to 1.25 times the covalent radii's sum, but none is counted between a compound's cations, and only one for an H on a non-metal. Bader's charges scatter by about 0.1 e between like atoms.", "kicked_mass_Da": 46.0, "depth_of_the_Al_under_the_highest_atom_Å": 2.37, "bonds_to_the_rest_Å": {"Al–Al": [2.85], "Al–F": [1.76, 1.8, 1.84, 1.87, 1.89], "F–Al": [1.96]}, "bonds_within_the_group_Å": {"Al–F": [1.77]}, "in_the_way": "Going straight, a kicked Al would pass 2.55 Å from Al 61. They're 2.85 Å apart at rest, and their covalent radii sum to 2.42.", "Bader_charges_e": {"the_kicked_Al": 2.56, "the_whole_group": 1.71, "mean_of_the_atoms_that_hold_it": {"Al": 2.54, "F": -0.9}}}, "frozen_removal_energy": {"about": "The energy to take the kicked atoms far away with every atom frozen, theirs and the slab's, as single points on the r²SCAN structure. The slab and the free atoms are each neutral, and each the lowest that a few starting spins led to. The other methods start from r²SCAN's electronic states, and only rVV10 has long-range dispersion. Nothing relaxes, so it's more than a desorption energy.", "eV": {"r²SCAN": 8.13, "r²SCAN+rVV10": 8.37, "PBEsol": 7.54, "RPBE": 6.0}, "the_methods": "agree that it costs energy", "spread_eV": 2.36, "spread_%_of_r²SCAN's": 29.1, "moments_in_r²SCAN_μB": {"free AlF": 0, "the slab that is left": 0.0}}, "trials_in_r²SCAN": [{"kick_eV": 11.69, "outcome": "the Al turned back", "after_fs": 555, "steps_calculated": 200, "highest_rise_of_the_group's_centre_Å": 3.25, "gained_by_changes_of_spin_state_eV": 0.05, "drift_of_the_total_energy_%_of_the_kick": 0.1}, {"kick_eV": 12.36, "outcome": "AlF leaves", "after_fs": 152, "steps_calculated": 67, "highest_rise_of_the_group's_centre_Å": 4.43, "kinetic_energy_along_the_normal_eV": 0.68, "binding_that_remains_eV": 0.28, "spare_eV": 0.52, "gained_by_changes_of_spin_state_eV": 0.09, "drift_of_the_total_energy_%_of_the_kick": -1.3}, {"kick_eV": 13.07, "outcome": "AlF leaves", "after_fs": 96, "steps_calculated": 64, "highest_rise_of_the_group's_centre_Å": 3.99, "kinetic_energy_along_the_normal_eV": 2.25, "binding_that_remains_eV": 0.15, "spare_eV": 2.08, "gained_by_changes_of_spin_state_eV": 0.03, "drift_of_the_total_energy_%_of_the_kick": 0.3}, {"kick_eV": 14.61, "outcome": "AlF leaves", "after_fs": 74, "steps_calculated": 61, "highest_rise_of_the_group's_centre_Å": 3.88, "kinetic_energy_along_the_normal_eV": 4.5, "binding_that_remains_eV": 0.25, "spare_eV": 4.21, "gained_by_changes_of_spin_state_eV": 0.01, "drift_of_the_total_energy_%_of_the_kick": 0.4}], "the_slowest_flight_that_left": {"about": "In r²SCAN, after the kick of 12.36 eV. The rise, the kinetic energy and the pull are along the normal, for the centre of mass of the kicked atoms with any ligands that hung on them, less any that have broken away. Their moment is that within the PAW spheres, which hold only part of it.", "columns": ["fs", "rise_Å", "kinetic_energy_eV", "the_cell's_potential_energy_eV", "pull_back_eV_per_Å", "moment_μB"], "rows": [[7.68, 0.53, 10.2, 2.1, 6.46, 0.0], [16.6, 1.06, 6.68, 4.81, 6.08, 0.0], [27.33, 1.57, 4.21, 6.06, 3.88, 0.26], [39.33, 2.02, 2.78, 6.32, 2.68, 0.33], [55.7, 2.51, 1.75, 7.03, 1.38, 0.26], [76.85, 3.04, 1.18, 7.79, 1.05, 0.24], [103.0, 3.56, 0.82, 7.63, 0.28, 0.0], [129.15, 4.03, 0.75, 8.21, 0.25, 0.0]], "hardest_pull_eV_per_Å": 6.95, "at_a_rise_of_Å": 0.71, "as_AlF_comes_clear": {"angle_from_the_normal_deg": 23, "kinetic_energy_of_its_sideways_motion_eV": 0.13, "kinetic_energy_of_its_rotation_and_vibration_eV": 0.07, "kinetic_energy_of_the_slab_eV": 2.75, "largest_move_of_an_atom_of_the_slab_Å": 3.37}}, "tests_of_the_method": {"The frozen removal energy in r²SCAN on a shifted 3×4 mesh": {"eV": 8.21, "difference_eV": 0.08, "difference_%": 1.0}}, "structure": {"about": "In Å, with atoms counted from 0.", "cell": [[11.281, 0.0, 0.0], [0.0, 7.977, 0.0], [0.0, 0.0, 28.1]], "symbols": ["Al", "Al", "Al", "Al", "Al", "Al", "Al", "Al", "Al", "Al", "Al", "Al", "Al", "Al", "Al", "Al", "Al", "Al", "Al", "Al", "Al", "Al", "Al", "Al", "Al", "Al", "Al", "Al", "Al", "Al", "Al", "Al", "Al", "Al", "Al", "Al", "Al", "Al", "Al", "Al", "Al", "Al", "Al", "Al", "Al", "Al", "Al", "Al", "Al", "Al", "Al", "Al", "Al", "Al", "Al", "Al", "Al", "Al", "Al", "Al", "Al", "Al", "Al", "Al", "F", "F", "F", "F", "F", "F", "F", "F", "F", "F", "F", "F"], "positions": [[1.41, 1.994, 2.0], [1.41, 5.983, 2.0], [4.23, 1.994, 2.0], [4.23, 5.983, 2.0], [7.051, 1.994, 2.0], [7.051, 5.983, 2.0], [9.871, 1.994, 2.0], [9.871, 5.983, 2.0], [2.82, 3.988, 3.41], [2.82, 0.0, 3.41], [5.64, 3.988, 3.41], [5.64, 0.0, 3.41], [8.461, 3.988, 3.41], [8.461, 0.0, 3.41], [0.0, 3.988, 3.41], [0.0, 0.0, 3.41], [4.23, 5.983, 4.82], [4.23, 1.994, 4.82], [7.051, 5.983, 4.82], [7.051, 1.994, 4.82], [9.871, 5.983, 4.82], [9.871, 1.994, 4.82], [1.41, 5.983, 4.82], [1.41, 1.994, 4.82], [5.654, 0.001, 6.303], [5.647, 3.981, 6.235], [8.446, 0.011, 6.252], [8.445, 3.987, 6.275], [0.007, 0.01, 6.23], [0.0, 3.989, 6.26], [2.83, 0.006, 6.265], [2.839, 3.983, 6.273], [7.056, 2.004, 7.77], [7.052, 5.967, 7.73], [9.876, 2.011, 7.728], [9.858, 5.989, 7.65], [1.408, 2.005, 7.712], [1.416, 5.993, 7.695], [4.249, 1.985, 7.75], [4.253, 5.992, 7.736], [8.488, 3.885, 9.336], [8.484, 0.047, 9.218], [-0.058, 3.998, 9.196], [-0.007, 0.023, 9.145], [2.864, 4.026, 9.114], [2.792, 0.026, 9.138], [5.646, 3.966, 9.138], [5.696, 0.026, 9.256], [9.852, 6.014, 10.412], [9.991, 1.933, 10.701], [1.428, 5.971, 10.489], [1.457, 2.111, 10.517], [4.239, 6.089, 10.661], [4.233, 1.954, 10.697], [7.035, 5.945, 10.513], [5.589, 4.044, 11.87], [2.664, 0.025, 11.864], [0.812, 3.916, 14.74], [7.039, 1.944, 10.776], [2.873, 4.074, 11.908], [8.509, 1.408, 12.883], [8.792, 4.125, 15.185], [11.62, 1.034, 12.768], [9.822, 6.46, 13.918], [0.615, 2.277, 14.083], [8.708, 4.966, 13.636], [9.995, 6.452, 12.166], [10.419, 3.589, 15.504], [2.198, 4.129, 13.603], [11.274, 5.281, 13.965], [8.545, 7.782, 13.786], [9.439, 5.932, 15.567], [1.593, 4.175, 16.161], [8.478, 2.519, 14.31], [11.011, 7.805, 14.058], [7.59, 4.059, 16.292]], "held_atoms": [0, 1, 2, 3, 4, 5, 6, 7, 8, 9, 10, 11, 12, 13, 14, 15, 16, 17, 18, 19, 20, 21, 22, 23], "kicked_atoms": [63, 71], "direction_of_the_kick": [0, 0, 1], "moves_of_over_0.2_Å_by_the_end_of_the_trial_at_12.36_eV": {"Al 48": [0.04, 0.07, 0.4], "Al 49": [-0.11, -0.18, 0.18], "Al 56": [-0.35, 0.0, 0.22], "Al 57": [-0.16, -0.21, 0.52], "Al 58": [0.07, -0.17, 0.22], "Al 60": [0.14, -0.5, 0.36], "Al 61": [-0.17, -0.39, 0.74], "Al 62": [-0.09, -0.1, 1.05], "Al 63": [0.51, 1.33, 4.62], "F 64": [-0.31, 0.49, -0.27], "F 65": [0.05, 0.03, 3.37], "F 66": [-0.2, 0.19, 0.39], "F 67": [-0.12, -0.37, 0.49], "F 69": [0.32, 0.05, 1.11], "F 70": [-1.05, 0.15, 0.51], "F 71": [1.25, 0.69, 4.16], "F 72": [0.15, -1.47, -0.06], "F 73": [-0.07, 1.71, -0.06], "F 74": [0.53, 0.81, 1.29], "F 75": [0.19, -1.67, 0.22]}}, "run_times": ["r²SCAN relaxation in VASP (76 atoms): 983 s on 32 vCPUs (AMD EPYC).", "single point in VASP (r²SCAN), 7 runs (74 to 76 atoms): 156 to 691 s each on 32 vCPUs (AMD EPYC, Intel Xeon).", "single points of a free atom or molecule in VASP, in several spin states (r²SCAN), 4 runs (2 atoms): 36 to 51 s each on 16 vCPUs (AMD EPYC, Intel Xeon).", "a leg of a r²SCAN trajectory in VASP, 10 runs (76 atoms): 1,919 to 10,036 s each on 32 vCPUs (AMD EPYC, Intel Xeon).", "single points in VASP (r²SCAN, r²SCAN+rVV10, PBEsol, RPBE), 2 runs (74 to 76 atoms): 193 to 333 s each on 32 vCPUs (AMD EPYC).", "single points of a free atom or molecule in VASP, in several spin states (r²SCAN, r²SCAN+rVV10, PBEsol, RPBE) (2 atoms): 58 s on 16 vCPUs (Intel Xeon).", "r²SCAN single point in VASP, with Bader's charges by critic2 (76 atoms): 180 s on 32 vCPUs (Intel Xeon)."]}